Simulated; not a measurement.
{"formula": "BaF4", "space_group": "P2_1/m", "property": "surface energy and band edges", "of": {"face": "(0 1 0)", "termination": "BaF4, with BaF4 at 2.35 Å beneath it as cut"}, "method": {"name": "r²SCAN on a slab, with HSE06 for the band edges that are marked so", "program": "dft", "known_error": "In our tests on ten faces, ionisation energies were on average 0.4 eV off in HSE06 and 0.8 in r²SCAN, and up to 1.1 and 1.7 too low (MgO), and seven faces' affinities 0.3 and 0.4 eV off on average, and up to 0.9 and 1.2; the surface energy is untested."}, "notes": ["The band edges are the crystal's own, and leave out the face's states in the gap.", "The cut breaks 26.7 Ba–F (2.88 to 2.90 Å) bonds per nm², for the two new faces together.", "The slab is bare and stoichiometric. A learned potential (PET-OMat) chose its cut and starting positions, from which r²SCAN relaxed it, with its middle held. A reconstruction may have been missed.", "The remaining notes are on the crystal's structure and ground state.", "The gap of a halide in r²SCAN is typically 25 to 35% too narrow, by our tests."], "structure": {"cell": {"a": 4.569, "b": 4.696, "c": 6.552, "beta": 92.22}, "sites": [["Ba", "2e", 0.2491, 0.25, 0.2516], ["F", "2e", 0.1072, 0.25, 0.6792], ["F", "2e", 0.3976, 0.25, 0.8244], ["F", "2e", 0.7352, 0.25, 0.4928], ["F", "2e", 0.7657, 0.25, 0.0082]], "relaxed_in": "r²SCAN", "starting_structure": "a calculated one from the Open Quantum Materials Database", "slab": {"atoms": 50, "thickness_A": 23.5, "surface_cell": {"a": 4.57, "b": 6.55, "gamma": 87.8}}}, "values": {"surface_energy_J_per_m2": 0.36, "ionisation_energy_eV": 8.02, "electron_affinity_eV": 5.92, "ionisation_energy_hse06_eV": 8.56, "electron_affinity_hse06_eV": 5.43, "gap_at_face_eV": 1.68, "filled_surface_states_above_valence_top_eV": 0.42, "tensile_surface_stress_averaged_over_directions_N_per_m": 0.7, "outer_atoms_move_out_from_slab_middle_A": {"F": {"least": -0.08, "greatest": 0.39}, "Ba": -0.17}}, "ground_state": {"method": "r²SCAN", "program": "dft", "energy_above_hull_meV_per_atom": 12, "magnetic_order": "none"}, "notes_on_the_results": {"notes": ["The remaining notes are on the crystal's structure and ground state.", "The crystal's structure is within 0.1 Å of space group R-3m.", "The crystal's relaxation began in space group P-1 with 10 atoms in the primitive cell, and ended within 0.03 Å of the higher symmetry of space group P2_1/m."]}, "run_times": {"this_property": ["The learned potential PET-OMat, first guess at the structure, which DFT may not use (10 atoms): 8 s on 4 vCPUs (AMD EPYC).", "The learned potential PET-OMat, screening and relaxations of candidate slabs, 3 runs (at most 128 atoms): from 74 s (1 face) to 7.2 min (13 faces) on 16 vCPUs (Intel Xeon), summing to 9.9 min.", "r²SCAN relaxation in a fixed cell, 7 runs (cell with vacuum): from 17 s (30 atoms, 8 k-points, 9 steps) to 70 s (30 atoms, 8 k-points, 43 steps) on 16 vCPUs, summing to 3.8 min.", "r²SCAN single point, 8 runs: from 5 s (10 atoms, 240 k-points) to 34 s (50 atoms, 20 k-points, cell with vacuum) on 16 vCPUs, summing to 1.9 min.", "r²SCAN single point, 6 runs: from 9 s (10 atoms, 105 k-points) to 24 s (30 atoms, 6 k-points, cell with vacuum) on 4 vCPUs (Intel Xeon), summing to 1.7 min.", "r²SCAN single point with band energies, 3 runs (50 atoms, bands at 29 k-points, cell with vacuum): from 27 s (20 k-points) to 51 s (15 k-points) on 16 vCPUs, summing to 2.0 min.", "r²SCAN single point with band energies, 2 runs (10 atoms, bands at 1 k-point): 9 s (60 k-points) and 10 s (64 k-points) on 4 vCPUs (Intel Xeon).", "HSE06 single point with band energies (10 atoms, 64 k-points, bands at 8 k-points): 17 s on 16 vCPUs (AMD EPYC).", "HSE06 single point, 3 runs (30 atoms, 6 k-points, cell with vacuum): 18 to 48 s each on 16 vCPUs (Intel Xeon), summing to 1.8 min.", "Together these used 5.4 vCPU-hours.", "These runs were for 4 cuts of its faces together."]}}